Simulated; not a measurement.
{"material": "W(110) on C(0001) (graphite structure)", "family": "metal films on ceramics with which they would react", "design": {"metal": "W(110)", "substrate": "graphite(0001)"}, "interface": "W(110) on C(0001) (graphite structure)", "metal_structure": "bcc", "model": "A clean film on a clean face, at 0 K. It is strained to a common cell with at least six of its atoms to a layer, and never to a smaller one or a multiple of that, even where the two lattices match, so it usually meets the face at many different sites. The work of adhesion is the work to part them, or twice the metal's surface energy if that is less. The contact angle follows from it by the Young–Dupré equation.", "method": "r²SCAN+rVV10 with PAW at 450 eV, in the DFT code. The learned potential PET-MAD searched for the face's reconstruction and the film's placing, and DFT relaxed the lowest that it found, with the ceramic's lower half held and the film's outer layers rigid. There is no dipole correction. The ceramic's surface energy is for a slab 50 Å thick, with four times the layers of the one under the film and all its atoms free, by r²SCAN+rVV10, with its own PAW datasets and a smooth cutoff centred on 450 eV, with a dipole correction and 0.05 eV of smearing. A slab half as thick gives the same within 1%. Each material's crystal, the ceramic's surface energy, the metal's and an insulator's band edges were calculated once beforehand, and aren't among this design's timed runs. The crystals and edges are from the DFT code, and a surface energy whose method isn't given above is from the DFT code.", "check_against_measurements": {"summary": "This method failed its check. On 45 pairs that would react, changes in the work of adhesion were 1.3 J/m² from those of liquid drops, mostly read at second hand, where 0.45 was allowed and predicting none gives 0.94. Under half of the large changes had the right sign. The drops' works were divided by 0.78, for temperature. A real drop lies on the products of its reaction, while this film lies on the unreacted crystal. The angle was not scored, and the height and any barrier are unchecked.", "properties": {}}, "caution": "Some of these results are doubtful; see the notes after them.", "work_of_adhesion_J_per_m2": 0.81, "work_to_part_J_per_m2": 0.81, "work_to_part_before_sides_relax_J_per_m2": 1.05, "work_to_part_by_PET_MAD_J_per_m2": -0.05, "given_back_as_sides_relax_J_per_m2": {"film": 0.16, "ceramic": 0.08}, "contact_angle_degrees": 142, "metal_surface_energy_J_per_m2": 3.91, "ceramic_surface_energy_mean_of_both_faces_J_per_m2": 0.22, "first_layer_above_highest_ceramic_atom_angstrom": 2.17, "first_layer_to_nearest_ceramic_atom": {"W–C": {"least_angstrom": 2.34, "mean_angstrom": 2.42, "film_atoms": 8, "film_atoms_near_the_least": 8, "near_means_within_angstrom": 0.35}}, "in_the_top_angstrom_of_a_cell_of_the_bare_face": "2 C", "area_angstrom2": 57.4, "film_principal_strains": [0.0407, -0.024], "angle_as_laid_between_film_shortest_in_plane_bond_and_face_shortest_repeat_degrees": 10.9, "k_mesh": [4, 3, 1], "structure_relaxed_by_PET_MAD": {"cell_angstrom": [[-1.228, 6.379, 0.0], [-8.593, -2.126, 0.0], [0.0, 0.0, 31.166]], "elements": ["C", "C", "C", "C", "C", "C", "C", "C", "C", "C", "C", "C", "C", "C", "C", "C", "C", "C", "C", "C", "C", "C", "C", "C", "C", "C", "C", "C", "C", "C", "C", "C", "C", "C", "C", "C", "C", "C", "C", "C", "C", "C", "C", "C", "C", "C", "C", "C", "C", "C", "C", "C", "C", "C", "C", "C", "C", "C", "C", "C", "C", "C", "C", "C", "C", "C", "C", "C", "C", "C", "C", "C", "C", "C", "C", "C", "C", "C", "C", "C", "C", "C", "C", "C", "C", "C", "C", "C", "W", "W", "W", "W", "W", "W", "W", "W", "W", "W", "W", "W", "W", "W", "W", "W", "W", "W", "W", "W", "W", "W", "W", "W", "W", "W", "W", "W", "W", "W", "W", "W"], "positions_angstrom": [[-7.402, -0.017, 5.5], [-8.63, 2.109, 5.5], [-4.947, -0.017, 5.5], [-6.174, 2.109, 5.5], [-7.402, 4.235, 5.5], [-2.492, -0.017, 5.5], [-3.719, 2.109, 5.5], [-4.947, 4.235, 5.5], [-1.264, 6.362, 5.5], [-1.264, 2.109, 5.5], [-2.492, 4.235, 5.5], [-6.174, 0.692, 5.5], [-7.402, 2.818, 5.5], [-3.719, 0.692, 5.5], [-4.947, 2.818, 5.5], [-6.174, 4.944, 5.5], [-1.264, 0.692, 5.5], [-2.492, 2.818, 5.5], [-3.719, 4.944, 5.5], [-7.402, -1.434, 5.5], [-8.63, 0.692, 5.5], [-1.264, 4.944, 5.5], [-7.365, -0.0, 9.065], [-8.593, 2.126, 9.065], [-4.91, 0.0, 9.065], [-6.138, 2.126, 9.065], [-7.365, 4.252, 9.065], [-2.455, 0.0, 9.065], [-3.683, 2.126, 9.065], [-4.91, 4.252, 9.065], [0.0, 0.0, 9.065], [-1.228, 2.126, 9.065], [-2.455, 4.252, 9.065], [-7.365, 1.418, 9.065], [-8.593, 3.544, 9.065], [-4.91, 1.418, 9.065], [-6.138, 3.544, 9.065], [-6.138, -0.709, 9.065], [-2.455, 1.418, 9.065], [-3.683, 3.544, 9.065], [-3.683, -0.709, 9.065], [-8.593, -0.709, 9.065], [-1.228, 3.544, 9.065], [-2.455, 5.67, 9.065], [-7.376, -0.019, 12.899], [-8.604, 2.107, 12.9], [-4.921, -0.019, 12.89], [-6.148, 2.107, 12.895], [-7.376, 4.233, 12.898], [-2.466, -0.019, 12.89], [-3.693, 2.107, 12.889], [-4.921, 4.233, 12.891], [-0.01, -0.019, 12.898], [-1.238, 2.107, 12.896], [-2.466, 4.233, 12.894], [-6.148, 0.69, 12.895], [-7.376, 2.816, 12.899], [-3.693, 0.69, 12.888], [-4.921, 2.816, 12.891], [-6.149, 4.942, 12.893], [-1.238, 0.69, 12.894], [-2.466, 2.816, 12.892], [-3.693, 4.942, 12.89], [-7.376, -1.437, 12.9], [-8.604, 0.69, 12.9], [-1.238, 4.942, 12.898], [-7.477, -0.099, 16.774], [-8.715, 2.042, 16.779], [-5.016, -0.096, 16.403], [-6.239, 2.03, 16.594], [-7.458, 4.163, 16.66], [-2.582, -0.086, 16.394], [-3.805, 2.028, 16.327], [-5.024, 4.166, 16.426], [-9.956, 4.155, 16.781], [-1.376, 2.042, 16.649], [-2.587, 4.158, 16.534], [-7.464, 1.331, 16.774], [-8.705, 3.444, 16.777], [-5.02, 1.32, 16.39], [-6.243, 3.454, 16.522], [-6.226, -0.808, 16.64], [-2.587, 1.329, 16.41], [-3.805, 3.447, 16.432], [-3.796, -0.795, 16.326], [-8.716, -0.794, 16.774], [-1.371, 3.45, 16.668], [-2.59, 5.582, 16.603], [-5.021, 7.01, 19.098], [-2.57, 5.922, 19.06], [-9.316, 5.946, 19.081], [-6.874, 4.891, 19.04], [-4.406, 3.818, 19.054], [-3.167, 9.125, 19.04], [-8.704, 2.756, 19.063], [-7.472, 8.095, 19.059], [-5.322, 8.607, 21.198], [-2.864, 7.547, 21.21], [-9.625, 7.541, 21.219], [-7.177, 6.477, 21.211], [-4.718, 5.419, 21.199], [-2.255, 4.358, 21.201], [-9.01, 4.358, 21.22], [-6.558, 3.29, 21.199], [-5.022, 7.011, 23.43], [-2.567, 5.948, 23.43], [-9.318, 5.948, 23.43], [-6.863, 4.885, 23.43], [-4.408, 3.822, 23.43], [-3.181, 9.137, 23.43], [-8.705, 2.758, 23.43], [-7.477, 8.074, 23.43], [-5.329, 8.606, 25.666], [-2.874, 7.542, 25.666], [-9.625, 7.542, 25.666], [-7.17, 6.479, 25.666], [-4.715, 5.416, 25.666], [-2.26, 4.353, 25.666], [-9.012, 4.353, 25.666], [-6.556, 3.29, 25.666]]}, "structure_relaxed_by_DFT": {"cell_angstrom": [[-1.228, 6.379, 0.0], [-8.593, -2.126, 0.0], [0.0, 0.0, 31.166]], "elements": ["C", "C", "C", "C", "C", "C", "C", "C", "C", "C", "C", "C", "C", "C", "C", "C", "C", "C", "C", "C", "C", "C", "C", "C", "C", "C", "C", "C", "C", "C", "C", "C", "C", "C", "C", "C", "C", "C", "C", "C", "C", "C", "C", "C", "C", "C", "C", "C", "C", "C", "C", "C", "C", "C", "C", "C", "C", "C", "C", "C", "C", "C", "C", "C", "C", "C", "C", "C", "C", "C", "C", "C", "C", "C", "C", "C", "C", "C", "C", "C", "C", "C", "C", "C", "C", "C", "C", "C", "W", "W", "W", "W", "W", "W", "W", "W", "W", "W", "W", "W", "W", "W", "W", "W", "W", "W", "W", "W", "W", "W", "W", "W", "W", "W", "W", "W", "W", "W", "W", "W"], "positions_angstrom": [[-7.402, -0.017, 5.5], [-8.63, 2.109, 5.5], [-4.947, -0.017, 5.5], [-6.174, 2.109, 5.5], [-7.402, 4.235, 5.5], [-2.492, -0.017, 5.5], [-3.719, 2.109, 5.5], [-4.947, 4.235, 5.5], [-1.264, 6.362, 5.5], [-1.264, 2.109, 5.5], [-2.492, 4.235, 5.5], [-6.174, 0.692, 5.5], [-7.402, 2.818, 5.5], [-3.719, 0.692, 5.5], [-4.947, 2.818, 5.5], [-6.174, 4.944, 5.5], [-1.264, 0.692, 5.5], [-2.492, 2.818, 5.5], [-3.719, 4.944, 5.5], [-7.402, -1.434, 5.5], [-8.63, 0.692, 5.5], [-1.264, 4.944, 5.5], [-7.365, 0.0, 9.065], [-8.593, 2.126, 9.065], [-4.91, 0.0, 9.065], [-6.138, 2.126, 9.065], [-7.365, 4.252, 9.065], [-2.455, 0.0, 9.065], [-3.683, 2.126, 9.065], [-4.91, 4.252, 9.065], [0.0, 0.0, 9.065], [-1.228, 2.126, 9.065], [-2.455, 4.252, 9.065], [-7.365, 1.418, 9.065], [-8.593, 3.544, 9.065], [-4.91, 1.418, 9.065], [-6.138, 3.544, 9.065], [-6.138, -0.709, 9.065], [-2.455, 1.418, 9.065], [-3.683, 3.544, 9.065], [-3.683, -0.709, 9.065], [-8.593, -0.709, 9.065], [-1.228, 3.544, 9.065], [-2.455, 5.67, 9.065], [-7.331, 0.002, 12.441], [-8.558, 2.129, 12.442], [-4.875, 0.003, 12.412], [-6.103, 2.129, 12.419], [-7.331, 4.255, 12.427], [-2.421, 0.003, 12.418], [-3.648, 2.129, 12.409], [-4.876, 4.255, 12.405], [0.034, 0.002, 12.445], [-1.193, 2.129, 12.438], [-2.421, 4.255, 12.426], [-6.103, 0.711, 12.426], [-7.331, 2.837, 12.432], [-3.648, 0.711, 12.408], [-4.876, 2.838, 12.408], [-6.103, 4.964, 12.412], [-1.193, 0.711, 12.438], [-2.421, 2.837, 12.423], [-3.649, 4.963, 12.415], [-7.331, -1.415, 12.442], [-8.558, 0.711, 12.446], [-1.193, 4.963, 12.441], [-7.488, -0.1, 15.796], [-8.724, 2.043, 15.776], [-5.019, -0.105, 15.674], [-6.261, 2.034, 15.725], [-7.468, 4.151, 15.71], [-2.582, -0.077, 15.687], [-3.813, 2.033, 15.587], [-5.027, 4.159, 15.596], [-9.944, 4.162, 15.839], [-1.361, 2.06, 15.772], [-2.59, 4.167, 15.655], [-7.482, 1.329, 15.839], [-8.704, 3.448, 15.769], [-5.026, 1.316, 15.685], [-6.247, 3.45, 15.633], [-6.248, -0.821, 15.763], [-2.589, 1.344, 15.675], [-3.81, 3.459, 15.603], [-3.794, -0.794, 15.581], [-8.711, -0.787, 15.801], [-1.367, 3.466, 15.717], [-2.574, 5.586, 15.73], [-5.022, 7.014, 17.723], [-2.558, 5.884, 18.056], [-9.319, 5.948, 18.078], [-6.894, 4.864, 18.035], [-4.409, 3.818, 18.037], [-3.145, 9.162, 18.03], [-8.701, 2.762, 18.03], [-7.487, 8.134, 18.054], [-5.325, 8.603, 20.171], [-2.903, 7.53, 20.163], [-9.622, 7.542, 20.216], [-7.142, 6.491, 20.163], [-4.719, 5.417, 20.175], [-2.26, 4.347, 20.202], [-9.015, 4.354, 20.216], [-6.557, 3.296, 20.203], [-5.022, 7.011, 22.416], [-2.567, 5.948, 22.416], [-9.318, 5.948, 22.416], [-6.863, 4.885, 22.416], [-4.408, 3.822, 22.416], [-3.18, 9.137, 22.416], [-8.704, 2.759, 22.416], [-7.477, 8.074, 22.416], [-5.329, 8.606, 24.652], [-2.874, 7.543, 24.652], [-9.625, 7.543, 24.652], [-7.17, 6.48, 24.652], [-4.715, 5.416, 24.652], [-2.26, 4.353, 24.652], [-9.011, 4.353, 24.652], [-6.556, 3.29, 24.652]]}, "notes_on_the_results": {"warnings": ["The ceramic itself would cleave for less than the work of adhesion, at 0.43 J/m².", "The film lies on a thinner slab than the surface energy is for, and wasn't tried on a thicker one.", "PET-MAD has no long-range dispersion, and widens the gaps between this crystal's layers. The lowest is held 6% too wide. DFT may have stopped before the upper ones closed, so a rise of the whole top layer isn't the film's doing, and the work to part may be a little low.", "By PET-MAD's energies of known phases, these two would react, by 0.18 eV an atom. This is their contact before any new phase has grown."]}, "run_times": ["search of a film's placings with PET-MAD (120 atoms): 145 s on 16 vCPUs (AMD EPYC).", "r²SCAN+rVV10 relaxation of a slab, 5 runs (32 to 120 atoms): 29 to 1,102 s each on 16 vCPUs (AMD EPYC, Intel Xeon)."]}